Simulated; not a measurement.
{"formula": "KCdIn6", "space_group": "P4/mmm", "property": "optical response and colour of a metal", "method": {"name": "r²SCAN", "program": "dft", "known_error": "In our tests on 21 metals, its reflectance near 633 nm missed the measured one by 4 percentage points in the median, but by 19 to 28 in copper, TiN and AuAl₂, and in an earlier test by 38 in VN."}, "notes": ["The spectrum is that of independent particles, without local fields or spin–orbit coupling. The free electrons' damping isn't calculated, but taken as 0.1 eV. The transitions between bands are smeared by 0.1 eV, and their lifetimes, which would smooth peaks and dips, are left out.", "A reflectance is a flat surface's at normal incidence, and the colour is that of its mirror reflection in daylight. They and ε are means over polarisations. The film is free-standing and has that mean ε, and the sunlight is AM1.5G. The sphere is far smaller than the wavelength, and a value for a range is a mean over photon energy. The dip is the lowest clear local minimum from 390 to 750 nm, and its place is only rough.", "The lowest plasmon is taken as the first energy at which ε₁ rises through zero with an ε₂ under 2, or under 5 if that zero is sharp. The strongest peak of energy loss can lie far higher. Over 8 eV ε₁ often grazes zero, so the plasmon can be many eV wide, and another zero could have counted. Its energy hasn't been tested against measurement."], "values": {"unscreened_plasma_energy_of_free_electrons_eV": 4.03, "least_unscreened_plasma_energy_over_polarisations_eV": 2.47, "polarisation_of_plasmon_and_onset": "across c", "lowest_plasmon_eV": 10.29, "interband_onset_eV": null, "reflectance_percent": {"450 nm": 65, "550 nm": 65, "633 nm": 67, "650 nm": 68}, "permittivity_at_633_nm": {"ε1": -7.3, "ε2": 18}, "dip_in_reflectance": {"wavelength_nm": 490, "reflectance_percent": 62}, "interband_ε2": {"0.5 eV": 106, "0.75 eV": 73, "1 eV": 45, "1.25 eV": 30, "1.5 eV": 27, "2 eV": 18, "3 eV": 12, "5 eV": 2.6}, "plasmonic_quality_−ε1/ε2_at_633_nm": 0.4, "colour_CIELAB": {"L*": 85, "a*": 2, "b*": 1, "C*": 2}, "sunlight_absorbed_by_an_opaque_piece_percent": 30, "daylight_through_a_10_nm_film_percent": 23, "width_of_hyperbolic_range_eV": 0.0, "absorption_of_a_small_sphere_in_water_um2_per_um3": {"400 to 700 nm": 14, "700 to 1350 nm": 3.2}, "mean_interband_ε2_from_800_to_2500_nm": 53}, "structure": {"cell": {"a": 5.128, "c": 8.939}, "sites": [["K", "1a", 0, 0, 0], ["Cd", "1b", 0, 0, 0.5], ["In", "2h", 0.5, 0.5, 0.1593], ["In", "4i", 0, 0.5, 0.3272]], "relaxed_in": "r²SCAN", "starting_structure": "a calculated one from the Alexandria database"}, "ground_state": {"method": "r²SCAN", "program": "dft", "energy_above_hull_meV_per_atom": 0, "magnetic_order": "none"}, "notes_on_the_results": {"notes": ["The free electrons' plasma energy is 4.03 eV (4.6 across c and 2.5 along c). The plasmon is given for light polarised across c, where the crystal conducts best. With the transitions between bands, the lowest plasmon lies at 10.29 eV, where that polarisation's ε₁ rises through zero and ε₂, with the free electrons' part, is 0.25.", "For light polarised across c, the ε₂ of the transitions between bands is already over 1 at 0.3 eV, the lowest energy that is looked at, so no onset is given. A clear window, in which it stays under 1 just above the plasmon, is looked for only where the plasmon lies under 5 eV.", "At 633 nm, by axis, ε is −15 + 13i across c and 7.2 + 28i along c. Depending on the polarisation, it reflects 73% across c and 56% along c, a contrast of 17 points.", "The absorption of a small sphere of it in water has no strong, clear peak between 0.5 and 5 eV, but rises to 156 μm² per μm³ by 5 eV. The sphere's plasmon needs ε₁ near −3.5 and a small ε₂.", "From 0.42 eV to 2.43 eV, ε₁ is negative for one polarisation and positive for another. But to count as hyperbolic it has to be larger in size than ε₂ in both, and no such range is 0.05 eV wide. Within that stretch it comes nearest at 0.71 eV, where ε is −69 + 109i across c and 22 + 35i along c."]}, "run_times": {"this_property": ["r²SCAN single point with independent-particle optics (8 atoms, 294 k-points, 147-point k-mesh for the optics, 118 bands, k·p interpolation between the k-points): 82 s on 4 vCPUs (Intel Xeon)."]}}